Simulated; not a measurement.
{"formula": "Zr5Zn3", "space_group": "Cmmm", "property": "relaxed structure and formation energy", "method": {"name": "r²SCAN", "program": "dft", "known_error": "On alloys and other crystals with few anions or none in our tests, it missed measured formation enthalpies by 0.05 eV per atom and volumes by 1.5% on average. Its competing phases and elements may have used any of our builds. Put on one zero, their energies agreed within 0.13 meV per atom in nine of ten, but about one magnetic run in fifty ended in another state."}, "notes": ["The hull is built from a list of measured and predicted phases of these elements, in the same method. Most of those were relaxed by a learned potential and then loosely by DFT, which in a few left the potential's cell as it was.", "In our tests the cohesive energies of 22 transition metals missed by 0.4 eV per atom on average, and a compound carries its elements' errors in proportion.", "The states at the Fermi level are averaged over about 0.1 eV.", "A label such as Zr1 counts that element's sites, in the structure's order.", "The formation energy is relative to ω-Zr (lower in r²SCAN than its usual form) and hcp Zn."], "structure": {"cell": {"a": 7.634, "b": 9.058, "c": 4.544}, "sites": [["Zr", "2a", 0, 0, 0], ["Zr", "4e", 0.25, 0.25, 0], ["Zr", "4h", 0.2734, 0, 0.5], ["Zn", "2b", 0.5, 0, 0], ["Zn", "4j", 0, 0.2298, 0.5]], "relaxed_in": "r²SCAN", "before_relaxation": {"source": "a calculated one from the Alexandria database", "space_group": "Cmmm", "cell": {"a": 7.983, "b": 8.962, "c": 4.447}, "sites": [["Zr", "2a", 0, 0, 0], ["Zr", "4e", 0.25, 0.25, 0], ["Zr", "4h", 0.2681, 0, 0.5], ["Zn", "2b", 0.5, 0, 0], ["Zn", "4j", 0, 0.2353, 0.5]]}}, "values": {"formation_energy_eV_per_atom": -0.152, "energy_above_hull_meV_per_atom": 89, "cohesive_energy_eV_per_atom": 4.26, "band_gap_eV": 0.0, "states_at_fermi_level_per_eV_per_atom": 0.74, "unenhanced_sommerfeld_coefficient_mJ_per_K2_per_mol_of_atoms": 1.74, "density_g_per_cm3": 6.89, "volume_Å3_per_atom": 19.64, "magnetic_order": "none", "dimensions_of_bonding": 3, "is_polar": false, "nearest_neighbours_Å": {"Zr–Zn": 2.86, "Zr–Zr": 2.96}, "neighbours": {"Zr1": "8 Zr (4 at 2.96 and 4 at 3.08 Å) and 4 Zn at 3.08 Å [cuboctahedron]", "Zr2": "6 Zr (2 at 2.96 and 4 at 3.21 Å) and 6 Zn (2 at 2.96 and 4 at 2.97 Å) [cuboctahedron]", "Zr3": "6 Zn (2 at 2.86, 2 at 2.95 and 2 at 3.00 Å) and 7 Zr (2 at 3.08, 4 at 3.21 and 1 at 3.46 Å)", "Zn1": "8 Zr (4 at 2.86 and 4 at 2.96 Å) and 4 Zn at 3.34 Å", "Zn2": "10 Zr at 2.95 to 3.08 Å and 2 Zn at 3.34 Å"}, "lowest_mixture_of_other_formulas": [{"formula": "ZrZn", "space_group": "Pm-3m", "share_of_atoms": 0.75, "formation_energy_eV_per_atom": -0.322, "structure_is_from": "the Materials Project"}, {"formula": "Zr", "share_of_atoms": 0.25}], "energy_above_that_mixture_meV_per_atom": 89}, "notes_on_the_results": {"notes": ["DFT reaches this structure both by itself and after a learned potential has taken the relaxation's first steps. No distortion of lower symmetry was looked for, except any that an order of spins or orbitals brings, so the crystal may be unstable against one.", "Another structure of this formula, one from Alexandria in space group P4/mmm, lies 76 meV per atom below the crystal. That structure has a formation energy of −0.228 eV per atom and 19.9 Å³ per atom, and is listed with 8 atoms in its primitive cell. On its own mesh of k-points, that structure's gap is zero in r²SCAN.", "No lower state came from starting with parallel or opposed spins."]}, "run_times": {"relaxation_and_ground_state": ["The learned potential PET-MAD, first guess at the structure, which DFT may not use (8 atoms): 15 s on 4 vCPUs (AMD EPYC).", "r²SCAN single point, 9 runs (8 atoms): from 10 s (200 k-points, light settings) to 30 s (588 k-points) on 4 vCPUs (Intel Xeon), summing to 3.0 min.", "r²SCAN single point, 4 runs (16 atoms, spin-polarised, light settings): from 12 s (96 k-points) to 25 s (100 k-points) on 16 vCPUs (Intel Xeon), summing to 69 s.", "r²SCAN relaxation, 2 runs (8 atoms): 8 s (240 k-points, 10 steps) and 12 s (250 k-points, 5 steps) on 16 vCPUs.", "r²SCAN relaxation, 2 runs (8 atoms, 90 k-points): 13 s (2 steps) and 16 s (6 steps) on 4 vCPUs (Intel Xeon).", "r²SCAN single point with band energies (8 atoms, 288 k-points, bands at 247 k-points): 14 s on 16 vCPUs (Intel Xeon).", "Together these used 42 vCPU-minutes."]}}